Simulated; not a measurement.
{"subject": "A step of wet etching: the Ge–Ge bond of GeH(GeH₃)₂–GeH₃, attacked in water by H₂O₂ with NH₃, as an oxidant, with 3 further water molecules", "context": "The cluster is a free molecule that stands for one site of germanium, with no lattice to hold it. The etchant is met in the SC-1 clean. Clusters and etchants are crossed systematically, so this needn't be a workable etch, and one step's rate isn't a film's etch rate.", "cluster_smiles": "[GeH3][GeH:1]([GeH3])[GeH3:2]", "etchant_smiles": "[OH:3][OH:4].N", "numbered_atoms": "1 is the centre, 2 leaves it, and 3 or an atom like it attacks, and parts from 4. Protons on N, O, S and halogens are free to move, so the names are of the starting forms.", "total_charge": 0, "method": {"search": "A learned potential (OrbMol-v2), with a correction for the solvent that we fitted to DFT, searched at random for the complexes, intermediates and saddles, with protons passing directly or by way of the other molecules. It kept only paths on which the named etchant breaks the named bond, though a water may bind the centre too, and which leave the cluster's other bonds whole. So an attack by another of the molecules, on another bond or on a capping group may be faster. Most of that search ran on a quicker network that we taught to copy the potential, which then refined the lowest. All structures are closed shells, so no path by way of radicals, or of the solid's own electrons and holes, was searched.", "structures_and_vibrations": "B3LYP-D4 in PySCF, in a C-PCM continuum of water with SMD's radii (but at least 2 Å for metals), then converged the lowest candidates, followed each saddle downhill to both its ends by relaxations in short steps, and gave the vibrations, by differences of its forces. Its basis is def2-SVP on H to F, and def2-TZVP on heavier atoms without the main groups' f functions, with diffuse functions on N, chalcogens and halogens. Every structure, vibration and energy here is from DFT or beyond. ", "energies": "Final energies are single points by PySCF, in the def2-TZVPD basis with density fitting, in SMD's continuum of water at 25 °C, with SMD18's radii for Br and I and at least 2 Å for each metal. Elements past Kr have def2's scalar-relativistic core potentials, and there is no other relativity, no spin–orbit coupling and no counterpoise correction. The second continuum is C-PCM, with 1.2 times the van der Waals radii (1.32 Å for H, and at least 2.4 Å for metals) and no surface tensions. The values in a vacuum are on the same structures. There most ions with two or more negative charges don't bind their last electrons, which only the basis holds in. CCSD(T) is a composite estimate of its basis limit in a vacuum, with ωB97M-V's solvation energy added: Hartree–Fock in quadruple zeta, MP2's correlation extrapolated from triple and quadruple zeta (both by PySCF), and Psi4's DLPNO-CCSD(T) less its local MP2 in triple zeta, with its normal cut-offs, but for a tight one on pairs and looser ones on triples. The bases are jun-cc-pV(n+d)Z for H, B to F and Al to Cl, cc-pwCVnZ for the d block, and aug-cc-pwCVnZ less its highest diffuse shell for the heavier p block, with core potentials from Cu on. The d block's outer cores and the heavier p block's d shells are correlated, and other cores are frozen. On 14 small reactions of ours, the local approximation was 0.014 eV (0.6% of their mean size) from canonical CCSD(T) on average, and at most 0.04 eV (3%), and bound every complex a little too weakly.", "charges_and_bond_orders": "Charges, Wiberg's bond orders (both in intrinsic atomic orbitals) and frontier levels are ωB97M-V's in SMD. Atoms are numbered by their lines in that point's own structure, and angles are in degrees.", "free_energies": "A free energy adds to each method's energy the zero-point and thermal terms of a rigid rotor and harmonic oscillator, with Grimme's free-rotor entropy for soft modes, at 1 mol/L. Each state is the lowest arrangement that was found for it, with no symmetry number or entropy of conformers, so values are for one bond. Changes of conformer and of hydrogen bonds, the moves of protons away from an intermediate's centre or within the reactants' and products' complexes, and a metal's uptake of water are all taken to be fast.", "barriers_and_rates": "The barrier is the largest rise in free energy along the path, from the separate reactants, their complex, or any intermediate that is reached before that rise's top. B3LYP-D4, with estimated thermal terms, judges which minima off the path are so reached. But where such a minimum seemed deep enough to raise the barrier, and its way in lay within about 30 kJ/mol of that top, ωB97M-V at 25 °C settles it for all methods. Every method's barrier is along the path that is lowest by ωB97M-V, which needn't be its own lowest. Rates are Eyring's, with no tunnelling or recrossing. The continuum is that of pure water at 25 °C at every temperature, which is a rough stand-in for a hot or concentrated bath, and its own entropy is counted in the energy. Bringing molecules together costs a gas's entropy here, so a barrier from the separate reactants probably grows too fast with temperature, by roughly 15 kJ/mol in 100 K, and these rates give no reliable activation energy."}, "known_errors": "These calculations missed their check against measurements, in every method. On 31 measured rates of molecules in water, ωB97M-V's barriers are 13 kJ/mol (17%) off on average, which is over a hundredfold in rate. It orders 49 of 53 clearly different pairs of molecules' rates rightly, but its differences are about as far off as the measured ones are large. Against 19 etch rates of Si, Ge and their compounds, each taken as one site's barrier, it's 27 kJ/mol (30%) off, and orders only 16 of 21 clear pairs rightly, so it doesn't predict selectivities. Its 22 activation energies are 30 kJ/mol (51%) too low on average. No molecule tested an oxidation, fluoride's attack on Si, or any bond of Si or Ge but Si–O, and nothing tested HfO₂, ZrO₂, a low-k film or any III–V compound but AlN. For bonds of Ge, ωB97M-V rightly makes SiGe slower than Si in TMAH, but with a barrier 40 kJ/mol (46%) too high. That of Ge in H₂O₂ is 57 (83%) too high, which wrongly makes it slower than Si there, though it really etches far faster. In our oxidations by peroxides, ωB97M-V is on average 14 kJ/mol (about 12% of the barrier) above CCSD(T) at 100 highest saddles whose O–O is over 1.7 Å, by up to 49, but on average level with it at 292 shorter ones. So a barrier with a long O–O is probably too high, and its choice between two mechanisms with unlike O–O lengths is unreliable. The products' complex is the lowest oxidised form that was found, which may lie further steps beyond the last saddle. In our own tests, three new searches in place of the one, with an earlier and less thorough way of following them up, moved 102 barriers by 4 kJ/mol (6%) on average, 13 of them by over 10, and by at most 26. Converging and vibrating the structures again in a triple-zeta basis on every atom moved 21 smaller cases' barriers by 1.2 kJ/mol (1.4%) on average, and by at most 4. The forces leave out the grid's response. Adding it, on a finer grid, moved 34 structures' free energies by 0.3 kJ/mol on average (0.4% of a typical barrier), and by at most 3.", "separate_reactants": {"about": "The zero of every level is the cluster alone at 1 mol/L, and the etchant together with its waters at 1 mol/L, each in the continuum. That leaves out the coming together of NH₃ and H₂O₂ from a dilute bath, whose free energy is +3 kJ/mol by ωB97M-V at 1 mol/L, from three waters round each.", "cluster": {"centre": "Ge2", "centre's_charge": 0.02, "centre's_neighbours": [{"atoms": "Ge2–Ge4", "group": "GeH₃, which leaves", "length_ang": 2.438, "bond_order": 0.99, "charge": 0.28}, {"atoms": "Ge2–Ge1", "group": "GeH₃", "length_ang": 2.437, "bond_order": 0.99, "charge": 0.28, "angle_from_the_leaving_atom": 110}, {"atoms": "Ge2–Ge3", "group": "GeH₃", "length_ang": 2.438, "bond_order": 0.99, "charge": 0.28, "angle_from_the_leaving_atom": 110}, {"atoms": "Ge2–H8", "group": "H", "length_ang": 1.548, "bond_order": 0.96, "charge": -0.07, "angle_from_the_leaving_atom": 109}], "highest_filled_eV": -9.278, "lowest_empty_eV": 1.232}, "etchant_with_its_waters": {"molecules": "H₂O₂ + NH₃ + 3 H₂O", "highest_filled_eV": -10.094}}, "mechanism": "oxidation in one step", "lowest_path_found": [{"point": "the reactants' complex", "molecules": "Ge₄H₁₀ + H₂O₂ + NH₃ + 3 H₂O", "free_energy_at_25_C_kJ_per_mol": {"ωB97M-V": 21.5, "PBE0-D3(BJ)": 18.9, "r²SCAN-D4": 22.2, "LC-ωPBE-D3(BJ)": 18.7, "ωB97M-V in C-PCM": 38.8}, "energy_without_thermal_terms_by_ωB97M-V_kJ_per_mol": -32.0, "centre": "Ge2", "centre's_charge": 0.01, "centre's_neighbours": [{"atoms": "Ge2–Ge4", "group": "GeH₃, which leaves", "length_ang": 2.436, "bond_order": 0.99, "charge": 0.29}, {"atoms": "Ge2–Ge1", "group": "GeH₃", "length_ang": 2.436, "bond_order": 0.99, "charge": 0.28, "angle_from_the_leaving_atom": 110}, {"atoms": "Ge2–Ge3", "group": "GeH₃", "length_ang": 2.437, "bond_order": 0.99, "charge": 0.28, "angle_from_the_leaving_atom": 110}, {"atoms": "Ge2–H14", "group": "H", "length_ang": 1.543, "bond_order": 0.96, "charge": -0.07, "angle_from_the_leaving_atom": 109}], "imaginary_modes_counted_as_real_per_cm": ["10i"]}, {"point": "saddle 1", "what": "Between the two ends of its descents, Ge2–O5 forms, Ge4–O5 forms, Ge2–Ge4 breaks and O5–O6 breaks.", "unstable_mode_per_cm": "497i", "that_mode_mostly_changes": ["O5–O6", "Ge2–O5", "Ge4–O5"], "free_energy_at_25_C_kJ_per_mol": {"ωB97M-V": 145.4, "PBE0-D3(BJ)": 131.7, "r²SCAN-D4": 102.4, "LC-ωPBE-D3(BJ)": 170.1, "ωB97M-V in C-PCM": 145.1}, "energy_without_thermal_terms_by_ωB97M-V_kJ_per_mol": 86.0, "centre": "Ge2", "centre's_charge": 0.12, "centre's_neighbours": [{"atoms": "Ge2–Ge4", "group": "GeH₃(O), which leaves", "length_ang": 2.574, "bond_order": 0.72, "charge": 0.4}, {"atoms": "Ge2–Ge1", "group": "GeH₃", "length_ang": 2.436, "bond_order": 0.98, "charge": 0.27, "angle_from_the_leaving_atom": 115}, {"atoms": "Ge2–Ge3", "group": "GeH₃", "length_ang": 2.469, "bond_order": 0.92, "charge": 0.22, "angle_from_the_leaving_atom": 99}, {"atoms": "Ge2–O5", "group": "O(Ge)(O)", "length_ang": 2.332, "bond_order": 0.25, "charge": -0.57, "hydrogen_bonds_accepted": 1, "angle_from_the_leaving_atom": 53}, {"atoms": "Ge2–H14", "group": "H", "length_ang": 1.549, "bond_order": 0.95, "charge": -0.08, "angle_from_the_leaving_atom": 120}], "other_changing_bonds": [{"atoms": "Ge4–O5", "length_ang": 2.188, "bond_order": 0.31}, {"atoms": "O5–O6", "length_ang": 1.696, "bond_order": 0.73}], "other_imaginary_modes_counted_as_real_per_cm": ["10i"]}, {"point": "the products' complex", "molecules": "Ge₄H₁₀O + NH₃ + 4 H₂O", "free_energy_at_25_C_kJ_per_mol": {"ωB97M-V": -318.4, "PBE0-D3(BJ)": -301.5, "r²SCAN-D4": -308.4, "LC-ωPBE-D3(BJ)": -317.8, "ωB97M-V in C-PCM": -293.3}, "energy_without_thermal_terms_by_ωB97M-V_kJ_per_mol": -375.4, "centre": "Ge2", "centre's_charge": 0.54, "centre's_neighbours": [{"atoms": "Ge2–Ge4", "group": "GeH₃(O), which leaves", "length_ang": 3.252, "bond_order": 0, "charge": 0.8}, {"atoms": "Ge2–Ge1", "group": "GeH₃", "length_ang": 2.441, "bond_order": 0.97, "charge": 0.27}, {"atoms": "Ge2–Ge3", "group": "GeH₃", "length_ang": 2.448, "bond_order": 0.96, "charge": 0.25}, {"atoms": "Ge2–O5", "group": "O(Ge)", "length_ang": 1.846, "bond_order": 0.71, "charge": -0.88, "hydrogen_bonds_accepted": 2}, {"atoms": "Ge2–H14", "group": "H", "length_ang": 1.549, "bond_order": 0.94, "charge": -0.09}], "imaginary_modes_counted_as_real_per_cm": ["15i"]}], "barrier": {"at_25_C_kJ_per_mol": {"ωB97M-V": 145.4, "PBE0-D3(BJ)": 131.7, "r²SCAN-D4": 102.4, "LC-ωPBE-D3(BJ)": 170.1, "ωB97M-V in C-PCM": 145.1}, "range_over_the_methods_kJ_per_mol": 67.7, "that_range_as_percent_of_ωB97M-V's_barrier": 47, "by_ωB97M-V_it_runs": "from the separate reactants to saddle 1", "its_parts_by_ωB97M-V_kJ_per_mol": {"energy_in_a_vacuum": 79.1, "the_continuum": 6.9, "zero_point_energy": 3.6, "thermal_enthalpy": 1.0, "minus_T_times_entropy": 54.8}, "the_same_rise_by_the_structures'_B3LYP-D4_kJ_per_mol": 131.2}, "rates": [{"celsius": 25, "barrier_by_ωB97M-V_kJ_per_mol": 145.4, "log10_of_the_rate_per_second_with_1_mol_per_L_of_etchant_with_its_parts_together": {"ωB97M-V": -12.7, "PBE0-D3(BJ)": -10.3, "r²SCAN-D4": -5.1, "LC-ωPBE-D3(BJ)": -17.0, "ωB97M-V in C-PCM": -12.6}}, {"celsius": 80, "barrier_by_ωB97M-V_kJ_per_mol": 155.6, "log10_of_the_rate_per_second_with_1_mol_per_L_of_etchant_with_its_parts_together": {"ωB97M-V": -10.1, "PBE0-D3(BJ)": -8.1, "r²SCAN-D4": -3.8, "LC-ωPBE-D3(BJ)": -13.8, "ωB97M-V in C-PCM": -10.1}}], "net_reaction": {"about": "That bond's reaction with the neutral reagent, between separate molecules in the continuum with no explicit water, each at 1 mol/L but for water, which is pure. The path's own products may differ from these, as by taking up water. Against eight measured equilibria, ωB97M-V's net reactions are 28 kJ/mol (109%) too favourable for the four in which HF replaces a borate's OH, and 6 (47%) off on average for the rest.", "smiles": "OO + [GeH3][GeH]([GeH3])[GeH3] >> O + [GeH3][O][GeH]([GeH3])[GeH3]", "free_energy_at_25_C_kJ_per_mol": {"ωB97M-V": -335.4, "PBE0-D3(BJ)": -319.1, "r²SCAN-D4": -328.9, "LC-ωPBE-D3(BJ)": -333.2, "CCSD(T)": -340.9, "ωB97M-V in C-PCM": -328.4}, "energy_without_thermal_terms_by_ωB97M-V_kJ_per_mol": -348.7}, "starts_in_the_search": 8069, "series": ["Ge–GeH₃, with H or GeH₃ on the centre, in which what changes is the number of GeH₃ groups on the centre", "GeH–GeH₃, with SiH₃ or GeH₃ on the centre, in which what changes is the number of GeH₃ groups on the centre", "MH with three M′H₃ groups, one of which leaves, in which what changes is the elements M and M′", "GeH(GeH₃)₂–GeH₃ with each etchant"], "structures_ang": {"the separate cluster": ["Ge -1.952 -0.707 1.010", "Ge -0.328 0.468 -0.377", "Ge 1.312 1.591 1.034", "Ge 0.790 -1.099 -1.873", "H -2.678 0.264 1.966", "H -1.239 -1.776 1.866", "H -3.017 -1.417 0.147", "H -1.069 1.530 -1.226", "H 0.633 2.601 1.985", "H 2.067 0.556 1.895", "H 2.350 2.356 0.183", "H 1.827 -0.380 -2.762", "H 1.528 -2.177 -1.052", "H -0.224 -1.810 -2.795"], "the reactants' complex": ["Ge 1.549 -0.588 1.876", "Ge -0.068 1.070 1.120", "Ge -1.877 1.250 2.744", "Ge 1.016 3.233 0.831", "O -0.963 -2.441 -2.643", "O -0.197 -2.622 -1.434", "N -1.989 -2.105 0.439", "O 1.611 1.015 -2.587", "O 2.263 -1.488 -1.755", "O -0.959 0.223 -3.051", "H 0.999 -2.023 1.733", "H 1.887 -0.349 3.363", "H 2.868 -0.499 1.077", "H -0.662 0.628 -0.234", "H -1.356 1.889 4.049", "H -3.024 2.132 2.205", "H -2.461 -0.135 3.093", "H 2.100 3.164 -0.269", "H -0.002 4.322 0.427", "H 1.699 3.673 2.142", "H -0.938 -1.452 -2.787", "H -0.885 -2.419 -0.684", "H -2.690 -2.843 0.534", "H -2.492 -1.238 0.235", "H -1.556 -1.982 1.357", "H 1.919 0.140 -2.236", "H 1.681 1.627 -1.837", "H 1.377 -1.892 -1.578", "H 2.713 -1.483 -0.896", "H -1.514 0.617 -2.360", "H -0.050 0.578 -2.874"], "saddle 1": ["Ge 3.142 -0.820 -0.345", "Ge 1.340 -0.208 1.176", "Ge 2.296 -0.229 3.452", "Ge 0.616 2.260 1.073", "O 0.133 0.841 -0.521", "O -0.565 0.824 -2.067", "N -2.355 -0.004 0.269", "O -3.037 1.929 -1.829", "O -2.265 -2.687 -0.679", "O -0.291 -1.841 -2.358", "H 4.062 0.397 -0.588", "H 4.023 -1.963 0.210", "H 2.601 -1.271 -1.721", "H 0.270 -1.328 1.210", "H 2.813 -1.633 3.858", "H 1.260 0.199 4.521", "H 3.491 0.746 3.571", "H 1.338 3.190 0.072", "H 1.244 2.666 2.462", "H -0.869 2.662 1.230", "H -2.976 0.594 -0.298", "H 0.123 1.323 -2.536", "H -2.570 0.107 1.264", "H -1.361 0.303 0.068", "H -2.462 -1.002 -0.015", "H -2.123 1.595 -2.020", "H -3.559 1.693 -2.611", "H -1.544 -2.455 -1.320", "H -3.003 -2.993 -1.227", "H 0.592 -2.044 -2.014", "H -0.364 -0.850 -2.287"], "the products' complex": ["Ge -0.909 0.921 -2.603", "Ge 0.725 1.661 -0.947", "Ge -0.166 2.799 1.029", "Ge 2.982 0.029 0.732", "O 1.512 0.103 -0.348", "O -0.499 -1.389 0.825", "N -2.791 0.105 0.743", "O 0.443 -1.127 3.406", "O -0.668 -3.310 -1.100", "O 1.528 -1.926 -2.253", "H -0.230 0.677 -3.966", "H -1.985 2.012 -2.773", "H -1.585 -0.381 -2.139", "H 1.879 2.470 -1.591", "H -0.401 1.771 2.151", "H 0.814 3.876 1.538", "H -1.507 3.478 0.688", "H 2.662 0.848 1.994", "H 4.158 0.631 -0.054", "H 3.162 -1.466 1.024", "H 0.203 -0.852 0.385", "H -1.333 -0.821 0.787", "H -3.587 -0.439 0.401", "H -2.702 0.913 0.122", "H -3.057 0.469 1.661", "H 1.079 -0.399 3.338", "H 0.094 -1.231 2.487", "H -0.685 -2.637 -0.370", "H -1.467 -3.133 -1.619", "H 0.774 -2.469 -1.938", "H 1.557 -1.182 -1.610"]}, "run_times": ["search by a learned potential (OrbMol-v2) plus a model of solvation (31 atoms): 808 s on 32 vCPUs (AMD EPYC).", "convergence of saddles, with the descents to their ends, by B3LYP-D4 in C-PCM water, in PySCF (31 atoms): 1,676 s on 16 vCPUs (AMD EPYC).", "relaxation of the lowest candidates by B3LYP-D4 in C-PCM water, in PySCF, 2 runs (31 atoms): 786 to 887 s each on 16 vCPUs (AMD EPYC).", "vibrations by B3LYP-D4 in C-PCM water, in PySCF, 3 runs (31 atoms): 941 to 1,271 s each on 32 vCPUs (AMD EPYC, Intel Xeon).", "search by a learned potential (OrbMol-v2) plus a model of solvation, 3 runs (14 to 17 atoms): 23 to 508 s each on 16 vCPUs (AMD EPYC).", "relaxation of the lowest candidates by B3LYP-D4 in C-PCM water, in PySCF, 2 runs (14 to 15 atoms): 34 to 192 s each on 8 vCPUs (AMD EPYC, Intel Xeon).", "vibrations by B3LYP-D4 in C-PCM water, in PySCF, 3 runs (14 to 17 atoms): 131 to 235 s each on 16 vCPUs (AMD EPYC, Intel Xeon).", "relaxation of the lowest candidates by B3LYP-D4 in C-PCM water, in PySCF, 3 runs (3 to 17 atoms): 17 to 174 s each on 4 vCPUs (AMD EPYC).", "search by a learned potential (OrbMol-v2) plus a model of solvation, 2 runs (3 to 4 atoms): 10 to 60 s each on 4 vCPUs (AMD EPYC).", "vibrations by B3LYP-D4 in C-PCM water, in PySCF, 2 runs (3 to 4 atoms): 7 to 13 s each on 4 vCPUs (AMD EPYC).", "def2-TZVPD single points in PySCF, in four functionals in SMD water, and in ωB97M-V also in C-PCM and a vacuum, 3 runs (31 atoms): 821 to 1,018 s each on 8 vCPUs (AMD EPYC, Intel Xeon).", "def2-TZVPD single points in PySCF, in four functionals in SMD water, and in ωB97M-V also in C-PCM and a vacuum, 5 runs (3 to 17 atoms): 18 to 281 s each on 4 vCPUs (AMD EPYC)."]}